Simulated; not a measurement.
{"material": "amorphous SiO₂/largely crystalline HfO₂ with an oxide layer of 75% Y and 25% Sr", "family": "dipole layers between amorphous silica and largely crystalline hafnia", "design": {"dopant": "Sr", "codopant": "Y", "share": 75}, "added_cations_1e14_per_cm2": {"Sr": 1.81, "Y": 5.44}, "method": "Learned potentials made this structure. NEP89 quenched the two films, and PET-MAD relaxed them, and then, with every mass set to 25 u, melted the middle of the stack at 5000 K, held it at 3200 K for 4.5 ps, cooled it to 1400 K in 9 ps and then to 100 K, and relaxed it. r²SCAN at 500 eV (PAW, Γ point, dipole correction) then relaxed it for up to 12 steps, towards 0.12 eV/Å. Atoms tagged 0 stayed where the potentials put them, and those tagged 2 moved as one body. The undoped stacks' and crystalline oxides' values were calculated beforehand in the DFT code, with the same PAW files. A threshold shift is the vacuum step of a blank, which is the same stack with a layer of HfO₂, less this stack's.", "check_against_measurements": "This method missed its check: for six elements, differences between mean shifts were 0.32 V off, where 0.25 was allowed and predicting no change gives 0.44. That supports a large change's direction, and not its size. The other quantities are unchecked. Measured with Sr alone, in other stacks: the most negative of five caps of unknown dose (Kirsch et al., Applied Physics Letters, 2008), whose shifts were 0.25 to 0.6 V in size (Sivasubramani et al., VLSI Symposium 2007). Measured with Y alone, in other stacks: −0.14 V for 0.1 nm of its oxide, and −0.22 V for 0.7 nm (Zheng et al., IEEE Transactions on Electron Devices, 2022).", "limits": "There is no silicon channel, gate metal or fixed charge, and the layer was put at the interface by hand. The potentials have no explicit long-range electrostatics. PET-MAD's energies favour large dipoles more than r²SCAN's do, so it probably exaggerates differences between layers. The slab's free faces can set its gap. The melt's height is fixed by an assumed volume for each oxide, which the added thickness mostly repeats.", "note": "This is one small glass. Its step scatters from glass to glass by 0.6 to 1.2 V, depending on the layer, so only the mean of many is a prediction. A state's shares are as the DFT code divides it among the atoms, and another division would give other shares.", "zero_of_the_shifts": "The blank only adds HfO₂ to HfO₂, which should shift nothing, yet its vacuum step lies 0.26 ± 0.05 V from that of the stack with no layer, for an unknown cause. So the zero of these shifts is unsure by about that much, and those from the blank were mostly more negative than the measured ones.", "threshold_shift_of_all_cells_V": {"mean": -0.587, "standard_error": 0.08, "cells": 128, "mean_from_the_stack_with_no_layer": -0.322}, "r2SCAN": {"vacuum_step_hafnia_less_silica_eV": -0.812, "slab_gap_eV": 4.374, "highest_filled_state_shares": {"Si": 0.0, "O": 0.94, "Hf": 0.03, "Y": 0.02, "Sr": 0.0}, "lowest_empty_state_shares": {"Si": 0.0, "O": 0.41, "Hf": 0.59, "Y": 0.0, "Sr": 0.0}, "threshold_shift_V": -0.696, "largest_force_left_eV_per_angstrom": 0.091, "dopants": {"Sr": {"effective_coordination_number": 4.65, "oxygen_bond_angstrom": 2.514, "share_of_its_oxygens_on_Si": 0.56, "share_of_its_oxygens_on_Hf": 0.44}, "Y": {"effective_coordination_number": 5.34, "oxygen_bond_angstrom": 2.258, "share_of_its_oxygens_on_Si": 0.36, "share_of_its_oxygens_on_Hf": 0.68}}, "Si_O_Si_bridges": 42, "oxygens_on_one_Si": 11, "O_O_bonds": 0}, "structure_from_the_learned_potentials": {"cell_angstrom": [10.5, 10.5, 29.0], "elements": "Si O O O O O O Si O Si O O Si O Si Si O O O O O O O Si O Si Si Si O Si O O Si O Si O O O Si Si O O O O O O Si Si O O O O O O Si Si O O O O O Si Si O O O O Si O Si O Si O Hf Hf O Hf Hf Hf O O Hf Hf O O Hf Hf O Hf O O O O O O O Hf O Hf Hf O O O Hf O O O O O O Hf O O Hf O O O Hf O O O Hf O O O Hf O Hf O O O O O O O Hf Hf O Hf Hf O O O O O O O O Y O Y Sr Y O O O O Y Sr O Y Y O", "tags": "0001010101010001011001101010100111000001011010011110001100101100101111101222212122212212112121222111122122112211111112222221122111212121122121111111111111111111111", "positions_angstrom": [[4.192, 7.309, 6.164], [10.113, 2.678, 6.84], [5.676, 0.878, 5.042], [3.602, 4.228, 11.965], [7.445, 2.252, 6.548], [4.494, 8.623, 12.736], [2.158, 2.069, 6.319], [5.73, 8.121, 11.848], [2.629, 6.923, 5.937], [2.043, 3.301, 12.264], [1.363, 6.406, 8.265], [2.385, 5.798, 10.498], [7.486, 5.762, 8.499], [6.693, 7.176, 8.386], [5.198, 10.013, 5.862], [8.866, 0.256, 9.604], [8.448, 8.192, 6.298], [7.587, 5.263, 10.004], [6.25, 6.549, 11.996], [10.499, 6.681, 5.897], [5.989, 3.708, 5.175], [3.851, 3.487, 9.591], [1.033, 8.114, 10.307], [3.377, 1.341, 7.115], [7.126, 8.844, 12.278], [1.363, 6.176, 6.637], [9.966, 5.172, 16.587], [5.959, 2.256, 5.925], [8.187, 0.168, 13.754], [1.162, 3.162, 7.001], [6.44, 9.789, 6.883], [0.736, 4.225, 12.371], [1.094, 6.575, 9.846], [10.446, 10.486, 9.947], [8.837, 1.728, 7.145], [5.156, 6.067, 5.805], [8.263, 9.516, 8.701], [6.666, 4.734, 7.545], [5.213, 7.354, 9.002], [10.186, 5.507, 12.167], [4.788, 8.552, 5.258], [4.767, 1.785, 12.15], [4.806, 5.892, 9.7], [4.737, 2.256, 7.025], [8.078, 0.428, 11.005], [1.644, 3.34, 8.556], [6.424, 5.077, 5.951], [8.291, 9.995, 12.323], [9.738, 9.224, 12.085], [5.012, 0.478, 15.063], [0.052, 6.644, 13.204], [8.926, 6.031, 7.815], [8.643, 1.626, 8.753], [3.774, 10.405, 6.531], [5.022, 3.266, 12.626], [7.163, 5.272, 11.557], [4.245, 7.67, 7.762], [7.83, 5.786, 5.45], [5.3, 8.363, 10.26], [1.404, 4.589, 6.314], [7.714, 8.936, 16.362], [0.554, 9.478, 11.1], [8.938, 6.659, 6.305], [8.978, 0.225, 6.533], [1.81, 9.92, 11.977], [2.813, 1.052, 8.612], [10.33, 5.852, 10.56], [2.591, 2.437, 9.482], [1.986, 2.299, 10.977], [3.719, 4.911, 10.351], [6.251, 3.974, 11.837], [8.029, 9.513, 7.091], [2.87, 6.936, 18.135], [9.595, 1.402, 23.531], [4.348, 9.235, 22.43], [0.849, 7.796, 23.954], [6.096, 1.4, 23.531], [3.563, 10.495, 16.308], [9.595, 6.651, 23.53], [7.632, 2.439, 16.372], [2.597, 8.119, 22.137], [7.845, 9.238, 22.433], [2.597, 6.648, 23.527], [4.539, 4.256, 20.168], [0.843, 5.356, 23.896], [0.846, 3.985, 22.428], [9.619, 5.519, 19.898], [7.841, 5.358, 23.903], [4.465, 3.166, 18.375], [0.871, 9.452, 20.291], [7.847, 2.55, 23.957], [4.522, 4.5, 16.668], [6.097, 2.871, 22.142], [0.794, 6.675, 19.782], [7.848, 7.8, 23.958], [4.346, 7.797, 23.956], [7.845, 3.988, 22.431], [3.132, 1.986, 17.019], [7.632, 8.477, 18.299], [6.018, 0.494, 19.859], [7.736, 9.498, 20.222], [2.596, 2.868, 22.136], [4.344, 2.547, 23.956], [4.341, 8.278, 18.71], [7.842, 0.109, 23.906], [9.584, 0.149, 21.946], [8.69, 5.142, 15.615], [4.11, 1.574, 19.779], [0.849, 2.547, 23.955], [2.592, 0.144, 21.945], [2.64, 5.646, 19.793], [9.52, 9.335, 18.358], [4.252, 8.545, 16.542], [2.533, 0.316, 19.927], [0.944, 1.441, 19.819], [5.895, 7.036, 18.109], [7.819, 1.498, 20.026], [0.847, 9.235, 22.429], [9.595, 8.123, 22.142], [6.092, 0.148, 21.946], [0.843, 0.106, 23.898], [4.346, 3.986, 22.429], [2.593, 5.394, 21.944], [5.06, 3.581, 14.186], [2.641, 4.181, 18.461], [6.097, 6.648, 23.53], [6.09, 5.397, 21.944], [6.192, 5.65, 19.743], [4.317, 9.533, 20.345], [4.403, 6.774, 20.142], [4.347, 0.106, 23.901], [9.476, 4.447, 18.087], [6.097, 8.121, 22.142], [5.943, 9.668, 18.344], [9.584, 5.398, 21.945], [7.853, 2.792, 18.426], [9.597, 0.296, 19.764], [9.596, 2.872, 22.142], [2.596, 1.399, 23.528], [4.491, 6.564, 16.18], [4.346, 5.355, 23.9], [0.735, 4.198, 20.285], [7.899, 4.26, 20.286], [9.536, 1.655, 18.201], [2.405, 2.548, 13.608], [6.033, 1.797, 18.252], [6.116, 6.351, 15.174], [10.341, 6.712, 16.929], [3.591, 0.244, 13.075], [0.72, 4.17, 16.253], [0.819, 2.994, 18.31], [8.318, 7.33, 14.568], [0.899, 8.168, 18.24], [2.687, 9.74, 18.196], [2.404, 10.039, 14.872], [8.052, 6.768, 19.461], [6.391, 4.324, 18.206], [7.13, 0.416, 15.611], [2.11, 7.803, 13.644], [8.568, 5.176, 12.389], [2.805, 3.848, 15.446], [6.622, 4.259, 15.677], [3.029, 6.027, 14.992]]}, "structure_after_r2SCAN": {"cell_angstrom": [10.5, 10.5, 29.0], "elements": "Si O O O O O O Si O Si O O Si O Si Si O O O O O O O Si O Si Si Si O Si O O Si O Si O O O Si Si O O O O O O Si Si O O O O O O Si Si O O O O O Si Si O O O O Si O Si O Si O Hf Hf O Hf Hf Hf O O Hf Hf O O Hf Hf O Hf O O O O O O O Hf O Hf Hf O O O Hf O O O O O O Hf O O Hf O O O Hf O O O Hf O O O Hf O Hf O O O O O O O Hf Hf O Hf Hf O O O O O O O O Y O Y Sr Y O O O O Y Sr O Y Y O", "tags": "0001010101010001011001101010100111000001011010011110001100101100101111101222212122212212112121222111122122112211111112222221122111212121122121111111111111111111111", "positions_angstrom": [[4.192, 7.309, 6.164], [10.113, 2.678, 6.84], [5.676, 0.878, 5.042], [3.636, 4.15, 11.935], [7.445, 2.252, 6.548], [4.538, 8.501, 12.718], [2.158, 2.069, 6.319], [5.784, 8.055, 11.821], [2.629, 6.923, 5.937], [2.085, 3.205, 12.245], [1.363, 6.406, 8.265], [2.414, 5.797, 10.526], [7.486, 5.762, 8.499], [6.693, 7.176, 8.386], [5.198, 10.013, 5.862], [8.88, 0.251, 9.603], [8.448, 8.192, 6.298], [7.632, 5.225, 9.977], [6.287, 6.482, 11.932], [10.499, 6.681, 5.897], [5.989, 3.708, 5.175], [3.855, 3.487, 9.552], [0.98, 8.053, 10.298], [3.377, 1.341, 7.115], [7.174, 8.78, 12.229], [1.363, 6.176, 6.637], [10.197, 4.934, 16.42], [5.959, 2.256, 5.925], [8.218, 0.12, 13.727], [1.162, 3.162, 7.001], [6.44, 9.789, 6.883], [0.757, 4.094, 12.363], [1.1, 6.523, 9.846], [10.458, 10.461, 9.938], [8.837, 1.728, 7.145], [5.156, 6.067, 5.805], [8.263, 9.516, 8.701], [6.666, 4.734, 7.545], [5.213, 7.354, 9.002], [10.233, 5.381, 12.12], [4.788, 8.552, 5.258], [4.778, 1.686, 11.955], [4.809, 5.883, 9.681], [4.737, 2.256, 7.025], [8.098, 0.406, 11.005], [1.644, 3.34, 8.556], [6.424, 5.077, 5.951], [8.318, 9.947, 12.304], [9.763, 9.184, 12.072], [5.159, 0.306, 14.933], [0.149, 6.541, 13.109], [8.926, 6.031, 7.815], [8.643, 1.626, 8.753], [3.774, 10.405, 6.531], [5.076, 3.132, 12.501], [7.199, 5.203, 11.52], [4.245, 7.67, 7.762], [7.83, 5.786, 5.45], [5.318, 8.359, 10.254], [1.404, 4.589, 6.314], [7.976, 8.697, 16.23], [0.566, 9.437, 11.085], [8.938, 6.659, 6.305], [8.978, 0.225, 6.533], [1.856, 9.849, 11.923], [2.813, 1.052, 8.612], [10.369, 5.712, 10.512], [2.602, 2.432, 9.466], [1.994, 2.247, 10.94], [3.735, 4.892, 10.344], [6.28, 3.9, 11.733], [8.029, 9.513, 7.091], [3.13, 6.68, 17.958], [9.864, 1.113, 23.347], [4.616, 8.947, 22.246], [1.118, 7.508, 23.77], [6.365, 1.112, 23.347], [3.748, 10.254, 16.18], [9.864, 6.363, 23.346], [7.868, 2.229, 16.23], [2.866, 7.83, 21.953], [8.114, 8.95, 22.249], [2.866, 6.359, 23.343], [4.796, 3.981, 19.99], [1.112, 5.067, 23.712], [1.115, 3.696, 22.244], [9.895, 5.236, 19.726], [8.11, 5.069, 23.719], [4.72, 2.902, 18.221], [1.147, 9.18, 20.113], [8.116, 2.262, 23.773], [4.795, 4.298, 16.52], [6.366, 2.582, 21.958], [1.052, 6.402, 19.593], [8.116, 7.511, 23.774], [4.614, 7.508, 23.772], [8.114, 3.699, 22.247], [3.34, 1.746, 16.897], [7.903, 8.204, 18.153], [6.277, 0.219, 19.685], [7.983, 9.213, 20.044], [2.865, 2.58, 21.952], [4.613, 2.258, 23.772], [4.609, 8.009, 18.531], [8.11, -0.18, 23.722], [9.853, -0.14, 21.762], [8.92, 4.904, 15.451], [4.374, 1.303, 19.604], [1.118, 2.258, 23.771], [2.861, -0.145, 21.761], [2.896, 5.378, 19.608], [9.785, 9.081, 18.206], [4.508, 8.318, 16.354], [2.795, 0.049, 19.76], [1.214, 1.173, 19.619], [6.174, 6.781, 17.935], [8.074, 1.215, 19.856], [1.116, 8.946, 22.245], [9.864, 7.834, 21.958], [6.36, -0.141, 21.762], [1.112, -0.183, 23.714], [4.615, 3.697, 22.244], [2.862, 5.105, 21.76], [5.182, 3.354, 14.07], [2.905, 3.939, 18.26], [6.365, 6.36, 23.346], [6.359, 5.108, 21.76], [6.464, 5.383, 19.564], [4.586, 9.256, 20.16], [4.669, 6.501, 19.954], [4.616, -0.183, 23.717], [9.733, 4.19, 17.905], [6.366, 7.833, 21.958], [6.211, 9.413, 18.149], [9.853, 5.109, 21.761], [8.113, 2.543, 18.281], [9.869, 0.042, 19.588], [9.865, 2.584, 21.958], [2.865, 1.11, 23.344], [4.749, 6.335, 15.995], [4.615, 5.066, 23.716], [1.003, 3.918, 20.088], [8.17, 3.974, 20.102], [9.786, 1.407, 18.037], [2.496, 2.397, 13.538], [6.294, 1.525, 18.07], [6.358, 6.101, 14.976], [10.558, 6.48, 16.765], [3.658, 0.14, 12.983], [0.96, 3.959, 16.075], [1.088, 2.718, 18.1], [8.542, 7.139, 14.475], [1.153, 7.913, 18.079], [2.939, 9.463, 18.034], [2.534, 9.853, 14.784], [8.322, 6.483, 19.297], [6.647, 4.064, 18.04], [7.257, 0.201, 15.626], [2.251, 7.631, 13.577], [8.603, 5.094, 12.359], [3.051, 3.65, 15.351], [6.866, 4.006, 15.492], [3.265, 5.816, 14.826]]}, "run_times": ["melt and quench of 2 cells with the learned potential PET-MAD, 64 runs (163 atoms): 2,223 to 6,086 s each on 4 vCPUs (AMD EPYC, Intel Xeon).", "r²SCAN relaxation, 128 runs (163 atoms): 107 to 1,267 s each on 16 vCPUs (AMD EPYC, Intel Xeon).", "HSE06 single point, 4 runs (163 atoms): 440 to 743 s each on 16 vCPUs (AMD EPYC)."]}